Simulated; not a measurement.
{"formula": "CaSe", "space_group": "Fm-3m", "property": "relaxed structure and ground state", "method": {"name": "vdW-DF3-opt2", "program": "VASP 6.6.1", "in_general": "The crystal is relaxed with density functional theory in VASP, a plane-wave PAW code, using vdW-DF3-opt2, a nonlocal van der Waals functional, with spin. DFT starts from a learned potential's guess (PET-MAD or PET-OMat) where that lies near the starting structure, and from the starting structure too where the guess goes far. A few collinear magnetic orders are tried wherever a moment survives, and the relaxation keeps the starting symmetry unless such an order lowers it. All this is at 0 K, for perfectly ordered crystals, without zero-point energy, spin–orbit coupling or a Hubbard U. VASP gives the energies, forces and stresses, and our own optimiser moves the atoms and the cell, with the stress corrected for the finite cutoff."}, "values": {"volume_Å3_per_atom": 25.51, "density_g_per_cm3": 3.87, "formation_energy_eV_per_atom": -2.112, "band_gap_eV": 1.94, "least_direct_gap_eV": 2.89, "magnetic_order": "none"}, "structure": {"cell": {"a": 5.887}, "sites": [["Ca", "4a", 0, 0, 0], ["Se", "4b", 0.5, 0.5, 0.5]], "relaxed_in": "vdW-DF3-opt2", "starting_structure": "a measured one from the Crystallography Open Database", "before_relaxation": {"space_group": "Fm-3m", "cell": {"a": 5.91}, "sites": [["Ca", "4a", 0, 0, 0], ["Se", "4b", 0.5, 0.5, 0.5]]}}, "measured": ["Measured at an unlisted temperature: a = 5.910 Å (Wyckoff, Crystal Structures, volume 1, 1963; COD 9008607). That cell is probably in the old kX units, and so may be 0.2% too short. The relaxed volume is 1.2% smaller."], "notes_on_the_results": {"notes": ["Relaxed CaSe: space group Fm-3m, 2 atoms in the primitive cell, 25.51 Å³ per atom, 3.87 g/cm³", "Neighbours: Ca has 6 Se at 2.94 Å [CaSe₆ octahedron]. Se has 6 Ca at 2.94 Å.", "Formation energy: −2.112 eV per atom, from fcc Ca (space group Fm-3m) and trigonal Se (space group P3_121).", "Magnetism: no moments survive from a start with parallel spins.", "Band gap (vdW-DF3-opt2): 1.94 eV, indirect, from Γ to X. The least direct gap is 2.89 eV, at X."]}, "run_times": {"this_calculation": ["The learned potential PET-MAD, first guess at the structure, which DFT may not use (2 atoms): 12 s on 4 vCPUs (Intel Xeon).", "VASP, vdW-DF3-opt2 single point, 2 runs (2 atoms): 10 s (5×5×5 k-mesh, spin-polarised, light settings) and 11 s (7×7×7 k-mesh) on 16 vCPUs (AMD EPYC).", "The learned potential PET-OMat, finite-difference Hessian to precondition DFT's relaxation (2 atoms): 12 s on 4 vCPUs (AMD EPYC).", "VASP, vdW-DF3-opt2 relaxation (2 atoms, 5×5×5 k-mesh, 3 steps): 22 s on 16 vCPUs (AMD EPYC).", "VASP, vdW-DF3-opt2 single point with band energies (2 atoms, 6×6×6 k-mesh, bands at 52 k-points): 15 s on 16 vCPUs (Intel Xeon).", "Together these used 17 vCPU-minutes."]}}